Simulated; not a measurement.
{"formula": "LiTaSe2", "space_group": "P6_3/mmc", "property": "elastic stiffness", "method": {"name": "r²SCAN, from the stresses under strains of about 1% with the atoms relaxed, at 0 K", "program": "dft", "known_error": "In our tests of r²SCAN on semiconductors and insulators without moments, the bulk modulus was typically 6% from the measured one (167 crystals), and the shear modulus 4%, mostly too high (57)."}, "notes": ["The constants are the independent ones, in Voigt's notation, with x along a and y in the plane of a and b.", "The first three moduli are a polycrystal's, as Hill's means of Reuss's and Voigt's bounds, and they give the sound speeds and the Debye temperature. The hydrostatic bulk modulus is a single crystal's, in the limit of zero pressure. The minimum conductivity is Cahill's estimate of what vibrations alone would carry in the same solid fully disordered, at high temperature, and isn't the crystal's.", "An elastically stable crystal can still have unstable vibrations.", "The values leave out spin–orbit coupling."], "structure": {"cell": {"a": 3.5, "c": 13.586}, "sites": [["Li", "2a", 0, 0, 0], ["Ta", "2b", 0, 0, 0.25], ["Se", "4f", "1/3", "2/3", 0.1279]], "relaxed_in": "r²SCAN", "starting_structure": "a calculated one from the Open Quantum Materials Database"}, "values": {"bulk_modulus_GPa": 75.5, "shear_modulus_GPa": 52.7, "young_modulus_GPa": 128, "poisson_ratio": 0.22, "elastically_stable": true, "elastic_constants_GPa": {"C11": 173, "C12": 43.2, "C13": 36.6, "C33": 115, "C44": 44.6}, "density_g_per_cm3": 7.97, "hydrostatic_bulk_modulus_GPa": 74.0, "bulk_modulus_bounds_GPa": [74.0, 77.0], "shear_modulus_bounds_GPa": [51.8, 53.7], "universal_anisotropy_index": 0.23, "bulk_over_shear_modulus": 1.43, "young_moduli_along_x_y_z_GPa": [155, 155, 103], "linear_compressibilities_along_x_y_z_per_TPa": [3.55, 3.55, 6.42], "longitudinal_sound_speed_km_per_s": 4.28, "transverse_sound_speed_km_per_s": 2.57, "mean_sound_speed_km_per_s": 2.85, "debye_temperature_K": 323, "minimum_lattice_thermal_conductivity_W_per_m_K": 0.76}, "ground_state": {"method": "r²SCAN", "program": "dft", "energy_above_hull_meV_per_atom": 0, "magnetic_order": "none"}, "notes_on_the_results": {"notes": ["The remaining notes are on the crystal's structure and ground state.", "At its size, the gap in r²SCAN is typically 20 to 40% too narrow, by our tests, and can be under half the real one."]}, "run_times": {"this_property": ["r²SCAN relaxation in a fixed cell for the elastic constants, 3 runs (8 atoms, 432 k-points): from 15 s to 25 s (both of those: 3 steps) on 4 vCPUs (Intel Xeon), summing to 55 s.", "r²SCAN relaxation in a fixed cell for the elastic constants, 2 runs (8 atoms, 432 k-points, 3 steps): 14 to 15 s each on 16 vCPUs (Intel Xeon).", "Together these used 11 vCPU-minutes."]}}